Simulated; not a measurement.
{"step": "RhCl3* → RhCl2* + Cl*", "covered_by": "Cl*, 12 in the cell, or 7.6 a nm²", "face": "MnP-type RhSi(011)", "about": "Part of a network of reactions for the thermal atomic layer deposition of RhSi on itself. The slab was cut from the crystal at rev-vdW-DF2's lattice (a = 5.570, b = 3.107, c = 6.393 Å), and is 7.0 Å thick, with its lowest 50% of atoms held and Si outermost. In rev-vdW-DF2 it had the lowest surface energy of 38 endings of 9 low-index faces that aren't polar, each in its smallest cell, at chemical potentials midway between those of the film's equilibria with its two neighbouring solids. In rev-vdW-DF2's tests of this slab with Cl, CO and an adatom, a finer k-mesh than the energies' moved an energy of adsorption by up to 0.02 eV (1.2%), and more held layers by 0.05 eV (3.8%), where the percentages are of those energies' mean size. The film is taken to be this form of the crystal, though it may grow in another, or be amorphous.", "method": "Plane-wave PAW DFT in our DFT code. rev-vdW-DF2 made the structures and vibrations, from starts that learned potentials proposed, and r²SCAN+rVV10, optB88-vdW and RPBE are single points on those structures. optB88-vdW is close kin to rev-vdW-DF2, so their agreement shows little. RPBE has no dispersion, so it binds large fragments too weakly, to the slab and to each other. A star marks what is adsorbed. Energies are electronic, with no zero-point energy unless they say so. PET-MAD ran with D3 dispersion. The slab is Rh48Si48, with its lowest 48 atoms held, in a cell of 1.58 nm² by 25 Å, with a dipole correction. Its k-mesh is 2×2 shifted for structures and 2×2 shifted for energies, which are extrapolated from a Gaussian smearing of 0.2 eV. Each energy had a search for lower electronic states. rev-vdW-DF2's also tested for a magnet, and the other methods have spin only where it found one. In a bond or a structure the slab's atoms are marked (s) and the layer's (l), and z is from the slab's highest atom under the layer alone. Atoms count as bonded within 1.22 times the sum of their covalent radii plus 0.1 Å, and hollows of different stacking aren't told apart. Wavenumbers are with the slab held still, so by the reduced mass the stretch of a bond to one of its atoms is too low, by up to about half where that atom is much the lighter. The layer is held still too, so the stretch of a heavy atom's bond to one of its light atoms can be several times too low. The layer's copies are spectators, and whatever the equation names is added to them. Every structure has that same count, which stay whole on the slab but are arranged anew, and its energy is taken against the layer alone, as its own search arranged it, which needn't be the lowest way. What is added can squeeze the spectators into the rest of a small cell, which can cost more than on a wide face at this coverage. Only a metal atom that is added, bare or in a complex, may bond to spectators, and not if one of its ligands is their like. Any other bond to one counts as another species, and so as another step. Whether such a layer would form, or last at a process's temperature, isn't tested here. Each reactant and product is at its lowest found, in a cell of its own with the whole layer. But RhCl3* was sought by landing the free molecule, so a lower form may lie behind a barrier. A path may pass through such a form, and the values still count from the given one.", "the_layer_alone_in_rev-vdW-DF2": {"copies_by_their_bonds": {"Cl to 1 Si": 8, "Cl to 2 Rh": 4}}, "search": "The learned potential PET-MAD began 18 scans and 40 guesses with the bonds half made, tried tops in 64 further arrangements of the spectators, and refined the lowest. DFT tried 2 of its lowest paths, and a lower one may exist. Moves between sites, of the spectators too, are taken to be faster than the step.", "known_errors": ["Against 15 barriers of small molecules on Ru, Rh, Ir and NiAl, derived from measurements (three are those of functionals that match molecular beams, one of them RPBE), the mean absolute error was 0.41 eV (46% of the mean size) in rev-vdW-DF2, 0.50 (55%) in r²SCAN+rVV10, 0.35 (39%) in optB88-vdW and 0.16 (18%) in RPBE. On average rev-vdW-DF2 put the 7 from the gas 0.56 eV (77%) too low, the 5 splittings on the surface 0.29 eV (31%) too low and the 3 recombinations 0.28 eV (22%) too high. In rev-vdW-DF2, 29 differences between them of over 0.2 eV (0.87 on average) were 58% off, and 86% had the right sign. So rev-vdW-DF2 missed our pass mark (0.2 eV and 25%, with differences under 50% off and 85% right in sign). RPBE met it. Trends between faces are barely tested. No measured case had a halogen, a precursor or a large ligand, or was on Mo or a silicide.", "In all 26 whole reactions that were checked against tabulated enthalpies (of metal halides, carbonyls and RuO₄), all four methods put the way from the gaseous precursor to the film too far uphill, by a mean 1.6 to 1.9 eV a molecule (47% to 57% of the mean size). Their spread doesn't show this error, and how it's shared among the steps is unknown.", "That check is of clean faces. Among spectators only two values were checked, water's binding among O on Ru and CO's barrier to burning among O on Rh (with 0.44 of a layer, against the measured 0.5), and the mean absolute error was 0.18 eV (20% of the mean size) in rev-vdW-DF2, 0.33 (37%) in r²SCAN+rVV10, 0.18 (21%) in optB88-vdW and 0.27 (30%) in RPBE. These are too few for a pass.", "A lower arrangement may exist. A fragment that is no step's reactant has seldom had such a start.", "Of 161 random states and tops on covered faces, a search twice as long from another seed found one lower by over 0.1 eV for 29 (18%), by 1.12 eV at most, and only a higher one for 25. It found one for 1 of the 2 that had none.", "In 14 random cases with no spin in the narrower cells, VASP's r²SCAN+rVV10 gave the saddles' heights over their two ends within 0.008 eV of this program's on average (1.0% of their mean size), and 0.04 eV at worst."], "outcome": "The top is a saddle that was converged on DFT's forces, with a negative curvature along its mode. DFT relaxations from its two sides gave the structures before and after it. Those could stop at 0.05 eV/Å, so either may be a shelf and no true minimum.", "top_above_the_reactants_eV": {"covered": {"rev-vdW-DF2": 0.2, "r²SCAN+rVV10": 0.19, "optB88-vdW": 0.19, "RPBE": 0.25, "range": "0.06 eV, 29% of their mean size (0.01 eV without RPBE)"}, "clean": {"r²SCAN+rVV10": 0.46, "optB88-vdW": 0.39, "RPBE": 0.5}}, "top_above_the_free_molecule_eV": {"covered": {"rev-vdW-DF2": -2.51, "r²SCAN+rVV10": -2.56, "optB88-vdW": -2.37, "RPBE": 0.48, "range": "3.04 eV, 154% of their mean size (0.19 eV without RPBE)", "signs": "differ, but only by RPBE's"}, "clean": {"rev-vdW-DF2": -4.41, "r²SCAN+rVV10": -4.51, "optB88-vdW": -4.44, "RPBE": -2.88}}, "rise_of_the_top_from_the_clean_face_eV": {"r²SCAN+rVV10": 1.95, "optB88-vdW": 2.08, "RPBE": 3.36, "signs": "agree"}, "rates": {"about": "By transition-state theory, at kT/h over the highest in free energy of the top and the two sides, with no tunnelling, diffusion or count of equivalent paths. Where two fragments meet, a constant is per site, and is to be multiplied by both coverages. The adsorbate's atoms vibrate harmonically on a rigid slab, with imaginary modes and those under 50 cm⁻¹ raised to that, which understates the entropy of what is loosely bound. They leave out the layer's own vibrations and the entropy of its arrangements. The products apart have no energy here, so no rise to them is counted.", "°C": [200, 300, 400], "forward": {"rev-vdW-DF2_zero_point_change_to_the_top_eV": -0.01, "rev-vdW-DF2_prefactor_over_the_top_at_300_°C_per_s": "4.6e+12", "log10_rate_constant_per_s": {"rev-vdW-DF2": [10.6, 11.0, 11.3], "r²SCAN+rVV10": [10.7, 11.1, 11.3], "optB88-vdW": [10.8, 11.1, 11.4], "RPBE": [10.1, 10.5, 10.9], "range": [0.7, 0.6, 0.5], "range_without_RPBE": [0.2, 0.1, 0.1]}}, "from_the_gas": {"about": "Of an ideal gas that is trapped at every collision, and then either leaves or takes this step, on 15 sites a nm². It assumes a free way to where the path begins, which may be a ready hole in the layer, so the real chance may be orders of magnitude lower.", "collisions_per_site_and_s_at_10_Pa": [5600.0, 5100.0, 4700.0], "log10_chance_per_collision_if_the_way_in_is_free": {"rev-vdW-DF2": [0.0, 0.0, 0.0], "r²SCAN+rVV10": [0.0, 0.0, 0.0], "optB88-vdW": [0.0, 0.0, 0.0], "RPBE": [-12.5, -11.4, -10.6], "range": [12.5, 11.4, 10.6], "range_without_RPBE": [0.0, 0.0, 0.0]}}}, "in_rev-vdW-DF2": {"apart": {"RhCl3*": "Rh to 2 Rh and 2 Si; Cl to 1 Rh (×2); Cl to 1 Si", "Cl*": "Cl to 1 Si"}, "along_the_path": {"before": {"eV_against_the_top_on_the_structures_mesh": -0.24, "parting_Rh1–Cl2_Å": 2.38, "bonded": "Rh to 2 Rh and 2 Si; Cl to 1 Rh (×2); Cl to 1 Si"}, "top": {"eV_against_the_top_on_the_structures_mesh": 0.0, "parting_Rh1–Cl2_Å": 2.9, "bonded": "Rh to 2 Rh and 2 Si; Cl to 1 Rh (×2); Cl to 1 Si"}, "after": {"eV_against_the_top_on_the_structures_mesh": -0.11, "parting_Rh1–Cl2_Å": 3.58, "bonded": "Rh to 2 Rh and 2 Si; Cl to 2 Rh; Cl to 1 Si; Cl to 1 Rh"}}, "at_the_top": {"bonds_to_the_slab_Å": {"Rh1–Si(s)": [2.21, 2.47], "Rh1–Rh(s)": [2.72, 2.81], "Cl2–Rh(s)": [2.39], "Cl3–Si(s)": [2.19], "Cl4–Rh(s)": [2.74]}, "own_bonds_Å": {"Rh1–Cl3": 2.51, "Rh1–Cl4": 2.31}, "bader_charge_e": -1.48, "bader_charges_e": {"Rh1": -0.12, "Cl2": -0.38, "Cl3": -0.6, "Cl4": -0.37}, "work_function_eV": {"the_layer_alone": 6.03, "with_it": 5.94}, "wavenumbers_cm-1": "86i 80 110 111 121 140 148 182 211 260 291 301", "to_the_nearest_spectators_Å": ["Cl3–Cl(l) 3.17", "Cl3–Cl(l) 3.30", "Cl2–Cl(l) 3.34"], "structure_Å": "Rh1 0.00 0.00 1.32; Cl2 2.49 -1.48 1.29; Cl3 1.60 1.70 2.24; Cl4 -1.94 1.21 1.60; Rh(s) -0.49 0.94 -1.19; Rh(s) 1.51 -0.98 -0.83; Si(s) 1.60 1.41 0.07; Si(s) -0.85 -1.37 -0.19; Rh(s) -3.14 2.03 -0.72; Cl(l) 4.54 1.48 1.08; Cl(l) 3.21 4.58 2.08; Cl(l) 3.97 -4.37 2.08"}}, "notes": ["In RPBE the reactant lies above the free molecule at this structure, so barriers and rates from that state mean little there."], "doubts": ["The barrier to getting through the layer from the gas has no estimate here, and may be what limits this step.", "Some of these results are doubtful; see the notes after them."], "notes_on_the_results": {"doubts": ["In rev-vdW-DF2 1 of 5 starts of RhCl3* didn't stay as they were. The lowest of those bonded to a spectator, or changed or pushed off one, 0.13 eV above the given state.", "In rev-vdW-DF2 1 of 5 starts of RhCl3* on the clean face didn't stay as they were. The lowest of those became RhCl2* + Cl*, 0.15 eV below the given state, which may be short-lived.", "On PET-MAD 79 of 112 starts of RhCl3* on the clean face broke up, so it may split as it lands. Its state is only the lowest that stayed whole."]}, "run_times": ["a search for a fragment's layers with the learned potential PET-MAD (116 atoms): 2,883 s on 16 vCPUs (AMD EPYC).", "anneals by molecular dynamics, and relaxations with a learned potential, and not DFT (108 atoms): 26 s on one shared H100.", "relaxations with a learned potential, and not DFT (108 atoms): 1 s on one shared H100.", "rev-vdW-DF2 relaxation of a slab in our DFT code, 5 runs (108 atoms): 94 to 208 s each on 16 vCPUs (AMD EPYC, Intel Xeon).", "rev-vdW-DF2 single point on a slab in our DFT code, with a search for lower electronic states, 4 runs (108 to 112 atoms): 34 to 403 s each on 16 vCPUs (AMD EPYC, Intel Xeon).", "a search for a fragment's poses with the learned potential PET-MAD (100 atoms): 780 s on 16 vCPUs (AMD EPYC).", "a search for a step's saddles with the learned potential PET-MAD, 2 runs (100 to 112 atoms): 671 to 1,112 s each on 16 vCPUs (AMD EPYC).", "a search for a fragment's poses among spectators with the learned potential PET-MAD (112 atoms): 513 s on 16 vCPUs (AMD EPYC).", "rev-vdW-DF2 search for a saddle and its ends in our DFT code, with the learned potential PET-MAD choosing the steps (112 atoms): 736 s on 16 vCPUs (AMD EPYC).", "r²SCAN+rVV10 single point on a slab in our DFT code, with a search for lower electronic states, 2 runs (108 to 112 atoms): 213 to 386 s each on 16 vCPUs (Intel Xeon).", "optB88-vdW single point on a slab in our DFT code, with a search for lower electronic states, 2 runs (108 to 112 atoms): 28 to 40 s each on 16 vCPUs (AMD EPYC).", "RPBE single point on a slab in our DFT code, with a search for lower electronic states, 2 runs (108 to 112 atoms): 26 to 33 s each on 16 vCPUs (AMD EPYC).", "rev-vdW-DF2 force constants of an adsorbate by finite differences in our DFT code (112 atoms): 883 s on 16 vCPUs (Intel Xeon)."]}